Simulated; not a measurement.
{"formula": "Rb2Cr2US6", "space_group": "C2/m", "property": "effective masses", "method": {"name": "r²SCAN+rVV10 without spin–orbit coupling or phonons, as the bare bands' conductivity masses, averaged over each edge's carriers at 300 K", "program": "The DFT code and BoltzTraP2 26.3.1", "known_error": "We have no test on magnets or on bands as narrow as its holes', whose masses depend strongly on the functional, and whose real carriers often hop as small polarons."}, "notes": ["A carrier's mass is the harmonic mean over directions.", "The distance to the next band is the least at one k-point, among the states within 0.1 eV of the edge.", "A density-of-states mass is that of one band with both spins which would hold as many carriers.", "The moments are held in their order, which a real crystal may have lost at 300 K. Another order, even of nearly the same energy, can halve or double a heavy mass.", "Values are capped at 50 mₑ. A heavier mass is only rough, and the interpolation's noise can make it far too light.", "In reality an actinide's 5f bands are much changed by spin–orbit coupling and by correlation, which are left out, so the figures for any edge that is made of them are only a rough guide.", "Coordinates of k are in the reciprocal axes of the conventional cell.", "The remaining notes are on the crystal's structure and ground state.", "A partly filled 5f shell has several states in r²SCAN, and a calculation can end in one that is up to 0.1 eV per atom above the lowest, with another gap and another ranking of the magnetic orders.", "The ground state's moments on uranium are the spins alone, without the orbital moments that spin–orbit coupling brings. The real moments on uranium, and their order, may be quite different, or they may vanish.", "r²SCAN puts the filled 5f levels of uranium too high and the empty ones too low, so the real gap may be much wider than r²SCAN's.", "The ground state's two gaps alone don't show whether spin–orbit coupling has inverted the bands.", "r²SCAN+rVV10 can choose the wrong magnetic order, or give one to a crystal that really has none."], "caution": "Some of these results are doubtful; see the notes after them.", "structure": {"cell": {"a": 6.288, "b": 11.134, "c": 8.019, "beta": 104.55}, "sites": [["Rb", "4g", 0, 0.1612, 0], ["Cr", "4h", 0, 0.3335, 0.5], ["U", "2c", 0, 0, 0.5], ["S", "4i", 0.3066, 0, 0.3204], ["S", "8j", 0.2353, 0.1808, 0.6767]], "relaxed_in": "r²SCAN+rVV10", "starting_structure": "a calculated one from the Alexandria database"}, "values": {"electron_mass_mₑ": 1.1, "electron_masses_by_direction_mₑ": {"along a": 0.81, "along b": 0.83, "normal to the ab plane": 5.2}, "electron_density_of_states_mass_mₑ": 1.3, "effective_density_of_conduction_states_at_300_K_per_cm3": 3.9e+19, "conduction_bottom_at": "near k = (0.65, 0, −0.2)", "distance_to_the_next_conduction_band_of_its_spin_eV": 0.45, "distance_to_the_conduction_bottom_of_the_other_spin_eV": 0.87, "hole_mass_mₑ": 5.4, "hole_masses_by_direction_mₑ": {"along a": 1.9, "along b": 33, "normal to the ab plane": "over 50"}, "hole_density_of_states_mass_mₑ": 7.8, "effective_density_of_valence_states_at_300_K_per_cm3": 5.5e+20, "valence_top_at": "near k = (0.53, 0, −0.09)", "distance_to_the_next_valence_band_of_its_spin_eV": 0.0, "distance_to_the_valence_top_of_the_other_spin_eV": 1.36}, "ground_state": {"method": "r²SCAN+rVV10", "program": "dft", "energy_above_hull_meV_per_atom": 25, "magnetic_order": "ferromagnetic", "kind_of_order_is_decided_in_this_method": false}, "notes_on_the_results": {"notes": ["Holes, whose edge lies at a point near k = (0.53, 0, −0.09): 1.94 mₑ along a, 32.9 along b and 140 normal to the ab plane, with a harmonic mean of 5.42. Their density-of-states mass, that of one band with both spins which would hold as many carriers as all their valleys do, is 7.83 mₑ. At the edge's own wavevector, the next band of its spin lies 0.16 eV lower. Among the states within 0.1 eV of the edge, that vertical distance falls to zero. The other spin's edge lies about 1.36 eV lower.", "The gap of these bands, 0.31 eV, is well under HSE06's, 1.87, so their edges may be other states than the real ones, or have other shapes.", "The real crystal may be a metal, without these band edges.", "The remaining notes are on the crystal's structure and ground state.", "The magnetic order is undecided, since the lowest states are too close to rank with confidence."]}, "run_times": {"this_property": ["r²SCAN+rVV10 single point with band energies, 6 runs (11 atoms, 160 k-points, spin-polarised): from 17 s (bands at 2 k-points) to 39 s (bands at 246 k-points) on 16 vCPUs, summing to 2.8 min.", "BoltzTraP2, band interpolation and Boltzmann transport (11 atoms, 4 bands, 558 irreducible k-points): 6 s on 4 vCPUs (Intel Xeon).", "Together these used 45 vCPU-minutes."]}}